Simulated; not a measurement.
{"material": "amorphous SiO₂/largely crystalline HfO₂ with an oxide layer of 50% Al and 50% Dy, at 3.6×10¹⁴ cations/cm²", "family": "thinner and thicker dipole layers between amorphous silica and largely crystalline hafnia", "design": {"dopant": "Al", "codopant": "Dy", "share": 50, "cations": 4}, "added_cations_1e14_per_cm2": {"Al": 1.81, "Dy": 1.81}, "method": "Learned potentials made this structure. NEP89 quenched the two films, and PET-MAD relaxed them, and then, with every mass set to 25 u, melted the middle of the stack at 5000 K, held it at 3200 K for 4.5 ps, cooled it to 1400 K in 9 ps and then to 100 K, and relaxed it. r²SCAN in our DFT code at 500 eV (PAW, Γ point, dipole correction) then relaxed it for up to 12 steps, towards 0.12 eV/Å. Atoms tagged 0 stayed where the potentials put them, and those tagged 2 moved as one body. The undoped stacks' and crystalline oxides' values were calculated beforehand in our DFT code, with the same PAW files. A threshold shift is the vacuum step of a blank, which is the same stack with a layer of HfO₂, less this stack's. The learned potential is poor for open 4f shells, so it melted Y in place of Dy, and only the DFT relaxation tells the two apart. There Dy is trivalent, with its 4f electrons held in the core, so their levels are left out of the gap. The blank's layer has as many cations as this one. What HSE06 adds to the blank is taken from a blank with eight. No cell was tested for whether bonds still join the silica to the hafnia.", "check_against_measurements": "At this dose the method failed its check. With La, Al and Y, mean shifts from the blank were 0.165 V off, where predicting no shift gives 0.166, though the three came out in the measured order. From the stack with no layer, which wasn't the check's zero, they were 0.05 V off. The measured values were interpolated or scaled from other doses, and the other elements and quantities are unchecked at this one. Measured with Al alone, in other stacks: +40 mV for each 10¹⁴/cm² (Suarez-Segovia et al., IEEE Electron Device Letters), and +0.12 V for 0.56 nm of its oxide (Zheng et al., IEEE Transactions on Electron Devices, 2022). Measured with Dy alone, in other stacks: about −0.25 V from a 1 nm cap, of which an unknown share reached the interface (Van Elshocht et al., Journal of Vacuum Science and Technology B 27, 209, 2009).", "limits": "There is no silicon channel, gate metal or fixed charge, and the layer was put at the interface by hand. The potentials have no explicit long-range electrostatics. PET-MAD's energies favour large dipoles more than r²SCAN's do, so it probably exaggerates differences between layers. The slab's free faces can set its gap. The melt's height is fixed by an assumed volume for each oxide, which the added thickness mostly repeats.", "note": "This is one small glass. Its step scatters from glass to glass by 0.6 to 1.2 V, depending on the layer, so only the mean of many is a prediction. A state's shares are as our DFT code divides it among the atoms, and another division would give other shares.", "caution": "Some of these results are doubtful; see the notes after them.", "zero_of_the_shifts": "The blank only adds HfO₂ to HfO₂, which should shift nothing, yet its vacuum step lies 0.21 ± 0.05 V from that of the stack with no layer, for an unknown cause. So the zero of these shifts is unsure by about that much, and those from the blank were mostly more negative than the measured ones. This layer's mean shift is negative from the blank and positive from the stack with no layer, so the calculation doesn't show which way it moves a threshold.", "threshold_shift_of_all_cells_V": {"mean": -0.112, "standard_error": 0.088, "cells": 124, "mean_from_the_stack_with_no_layer": 0.103}, "r2SCAN": {"vacuum_step_hafnia_less_silica_eV": -0.978, "slab_gap_eV": 4.109, "highest_filled_state_shares": {"O": 0.96, "Si": 0.0, "Hf": 0.04, "Dy": 0.0, "Al": 0.0}, "lowest_empty_state_shares": {"O": 0.39, "Si": 0.0, "Hf": 0.6, "Dy": 0.01, "Al": 0.0}, "threshold_shift_V": -0.335, "largest_force_left_eV_per_angstrom": 0.084, "dopants": {"Al": {"effective_coordination_number": 3.95, "oxygen_bond_angstrom": 1.763, "share_of_its_oxygens_on_Si": 0.25, "share_of_its_oxygens_on_Hf": 0.88}, "Dy": {"effective_coordination_number": 4.69, "oxygen_bond_angstrom": 2.29, "share_of_its_oxygens_on_Si": 0.1, "share_of_its_oxygens_on_Hf": 1.0}}, "Si_O_Si_bridges": 44, "oxygens_on_one_Si": 8, "O_O_bonds": 0}, "structure_from_the_learned_potentials": {"cell_angstrom": [10.5, 10.5, 28.0], "elements": "O Si O Si O O O Si Si Si Si O O O O O O O Si O O O O O O O O Si Si O O O Si Si Si Si O O O O O Si O Si Si O O Si O O O Si Si Si O O Si O O O O O O O O O O Si Si O O Si O O O O Hf O Hf O Hf O O O O O O O Hf O O O O Hf O Hf Hf Hf Hf Hf O O O O O O O O Hf Hf O O O O O O O O Hf Hf O O Hf O Hf O O Hf O Hf O Hf O O Hf O Hf O Hf Hf O Hf O O O Dy Al O O O Dy O Al O", "tags": "1110001101110111100011001101110100101100111100011110000000010000010000011221121111111212211212212211222212111121112221121222222221121121221211221111111111", "positions_angstrom": [[7.843, 6.72, 12.572], [3.865, 1.673, 12.123], [6.847, 2.606, 10.102], [8.991, 2.382, 6.539], [5.299, 9.043, 7.439], [9.316, 6.219, 5.453], [3.638, 0.122, 12.423], [9.418, 1.505, 11.283], [4.609, 7.704, 8.022], [0.319, 4.331, 10.502], [6.81, 2.702, 11.726], [1.787, 10.202, 10.33], [9.418, 9.768, 7.801], [10.286, 0.267, 11.946], [7.172, 5.636, 10.146], [2.862, 6.977, 11.467], [4.14, 5.219, 9.885], [3.86, 3.095, 8.327], [1.38, 1.75, 6.898], [6.755, 5.609, 5.446], [4.433, 5.394, 16.362], [4.605, 7.737, 9.635], [10.026, 8.776, 5.452], [5.055, 3.831, 6.187], [5.458, 2.003, 12.195], [8.776, 0.832, 9.959], [8.08, 2.36, 7.893], [4.244, 6.599, 10.725], [8.277, 7.275, 14.047], [4.88, 7.928, 16.304], [10.437, 7.407, 7.651], [6.858, 4.226, 12.274], [5.292, 5.45, 6.12], [2.692, 6.386, 6.47], [2.644, 0.866, 9.597], [8.342, 5.941, 9.079], [3.151, 2.628, 13.213], [9.717, 5.28, 9.732], [0.071, 2.704, 6.812], [8.96, 0.892, 5.835], [1.744, 4.232, 9.729], [0.612, 9.543, 11.19], [10.267, 2.796, 10.802], [2.26, 7.472, 12.875], [9.948, 10.167, 6.303], [8.339, 5.241, 7.638], [8.464, 3.611, 5.62], [7.562, 1.511, 9.138], [1.076, 8.583, 12.477], [0.484, 4.973, 11.973], [8.159, 1.909, 12.256], [4.161, 2.634, 6.805], [5.199, 0.071, 7.954], [8.218, 5.172, 6.019], [0.951, 0.298, 6.3], [2.693, 2.35, 6.133], [10.4, 7.28, 6.02], [2.547, 5.174, 7.564], [3.906, 0.121, 8.932], [10.25, 8.67, 10.121], [8.208, 7.57, 8.92], [5.4, 6.366, 7.486], [3.919, 6.022, 5.436], [6.625, 0.3, 8.661], [1.715, 1.569, 8.462], [3.185, 1.95, 10.669], [4.995, 1.237, 6.827], [9.597, 8.398, 8.651], [3.162, 4.442, 8.891], [3.12, 7.67, 7.364], [1.366, 6.71, 5.619], [6.85, 5.748, 11.728], [9.989, 0.904, 16.354], [1.815, 9.778, 22.56], [1.816, 6.281, 22.564], [7.075, 6.921, 15.102], [4.662, 3.522, 17.217], [1.813, 2.778, 22.56], [6.598, 9.189, 15.604], [5.508, 6.313, 18.792], [3.069, 6.98, 15.742], [9.705, 8.333, 16.947], [2.62, 3.213, 17.133], [8.046, 6.015, 18.177], [0.165, 2.777, 18.939], [4.22, 4.531, 20.55], [8.316, 8.923, 14.344], [9.47, 4.536, 20.549], [2.966, 8.029, 22.135], [1.624, 5.949, 16.782], [5.464, 9.948, 18.923], [9.473, 8.028, 20.551], [1.612, 8.409, 15.956], [2.962, 1.029, 22.132], [6.741, 1.031, 20.747], [0.111, 4.952, 13.877], [0.38, 9.779, 21.03], [5.631, 6.28, 21.034], [4.825, 8.12, 18.423], [6.396, 6.093, 16.844], [9.466, 1.035, 20.548], [1.495, 4.531, 20.746], [9.506, 9.783, 22.498], [9.504, 2.783, 22.5], [9.745, 6.723, 14.366], [9.508, 6.28, 22.506], [2.985, 7.764, 17.998], [8.275, 2.356, 18.175], [1.037, 7.79, 17.862], [9.041, 4.268, 18.538], [6.745, 4.532, 20.744], [6.896, 8.205, 17.509], [9.958, 4.145, 16.825], [10.476, 6.444, 18.912], [4.216, 1.03, 20.55], [7.067, 6.28, 22.563], [4.257, 9.781, 22.508], [8.322, 10.129, 18.716], [6.741, 0.906, 18.342], [8.212, 1.031, 22.132], [0.494, 9.673, 18.844], [4.257, 6.278, 22.503], [8.216, 8.03, 22.134], [1.5, 8.03, 20.744], [2.962, 4.528, 22.134], [7.064, 2.782, 22.561], [6.747, 8.029, 20.746], [5.627, 2.782, 21.034], [7.066, 9.779, 22.561], [8.629, 8.016, 18.551], [5.566, 2.548, 18.75], [5.628, 9.779, 21.035], [5.232, 9.982, 14.598], [6.77, 4.12, 16.674], [0.377, 2.781, 21.031], [7.014, 0.536, 16.405], [8.214, 4.531, 22.134], [1.491, 1.03, 20.743], [9.962, 0.921, 18.381], [0.379, 6.281, 21.034], [4.616, 2.316, 15.735], [2.74, 2.251, 15.08], [4.222, 8.036, 20.553], [4.254, 2.78, 22.502], [2.282, 0.329, 14.86], [0.016, 9.564, 15.177], [3.622, 9.949, 13.997], [9.114, 3.767, 14.182], [3.341, 8.208, 13.865], [1.332, 3.749, 15.01], [8.383, 2.654, 15.771], [5.372, 6.413, 11.858], [1.238, 4.25, 16.74], [1.935, 6.298, 13.957]]}, "structure_after_r2SCAN": {"cell_angstrom": [10.5, 10.5, 28.0], "elements": "O Si O Si O O O Si Si Si Si O O O O O O O Si O O O O O O O O Si Si O O O Si Si Si Si O O O O O Si O Si Si O O Si O O O Si Si Si O O Si O O O O O O O O O O Si Si O O Si O O O O Hf O Hf O Hf O O O O O O O Hf O O O O Hf O Hf Hf Hf Hf Hf O O O O O O O O Hf Hf O O O O O O O O Hf Hf O O Hf O Hf O O Hf O Hf O Hf O O Hf O Hf O Hf Hf O Hf O O O Dy Al O O O Dy O Al O", "tags": "1110001101110111100011001101110100101100111100011110000000010000010000011221121111111212211212212211222212111121112221121222222221121121221211221111111111", "positions_angstrom": [[7.867, 6.746, 12.471], [3.867, 1.709, 12.098], [6.854, 2.606, 10.095], [8.991, 2.382, 6.539], [5.299, 9.043, 7.439], [9.316, 6.219, 5.453], [3.608, 0.16, 12.368], [9.42, 1.527, 11.278], [4.609, 7.704, 8.022], [0.324, 4.349, 10.5], [6.813, 2.71, 11.715], [1.78, 10.224, 10.317], [9.418, 9.768, 7.801], [10.29, 0.292, 11.943], [7.147, 5.62, 10.108], [2.855, 7.024, 11.42], [4.132, 5.229, 9.88], [3.86, 3.095, 8.327], [1.38, 1.75, 6.898], [6.755, 5.609, 5.446], [4.473, 5.475, 16.251], [4.626, 7.745, 9.63], [10.026, 8.776, 5.452], [5.055, 3.831, 6.187], [5.465, 2.005, 12.181], [8.787, 0.847, 9.955], [8.08, 2.36, 7.893], [4.243, 6.611, 10.714], [8.302, 7.344, 13.932], [4.914, 8.023, 16.174], [10.437, 7.407, 7.651], [6.85, 4.238, 12.252], [5.292, 5.45, 6.12], [2.692, 6.386, 6.47], [2.651, 0.88, 9.594], [8.342, 5.941, 9.079], [3.18, 2.679, 13.19], [9.714, 5.294, 9.738], [0.071, 2.704, 6.812], [8.96, 0.892, 5.835], [1.738, 4.233, 9.715], [0.608, 9.569, 11.176], [10.262, 2.82, 10.804], [2.275, 7.517, 12.836], [9.948, 10.167, 6.303], [8.339, 5.241, 7.638], [8.464, 3.611, 5.62], [7.565, 1.509, 9.135], [1.079, 8.623, 12.465], [0.512, 5.004, 11.958], [8.156, 1.912, 12.252], [4.161, 2.634, 6.805], [5.199, 0.071, 7.954], [8.218, 5.172, 6.019], [0.951, 0.298, 6.3], [2.693, 2.35, 6.133], [10.4, 7.28, 6.02], [2.547, 5.174, 7.564], [3.906, 0.121, 8.932], [10.251, 8.679, 10.118], [8.208, 7.57, 8.92], [5.4, 6.366, 7.486], [3.919, 6.022, 5.436], [6.625, 0.3, 8.661], [1.715, 1.569, 8.462], [3.188, 1.987, 10.644], [4.995, 1.237, 6.827], [9.597, 8.398, 8.651], [3.162, 4.442, 8.891], [3.12, 7.67, 7.364], [1.366, 6.71, 5.619], [6.844, 5.755, 11.691], [9.999, 0.996, 16.215], [1.833, 9.877, 22.413], [1.834, 6.379, 22.417], [7.099, 6.997, 14.982], [4.666, 3.635, 17.166], [1.832, 2.877, 22.414], [6.617, 9.265, 15.465], [5.522, 6.408, 18.66], [3.104, 7.033, 15.664], [9.722, 8.441, 16.815], [2.644, 3.302, 17.086], [8.063, 6.129, 18.068], [0.183, 2.892, 18.775], [4.238, 4.63, 20.404], [8.333, 8.992, 14.189], [9.488, 4.635, 20.403], [2.984, 8.128, 21.989], [1.631, 5.998, 16.674], [5.486, 10.041, 18.78], [9.492, 8.127, 20.404], [1.616, 8.463, 15.826], [2.981, 1.128, 21.986], [6.759, 1.13, 20.6], [0.136, 5.009, 13.859], [0.398, 9.877, 20.884], [5.649, 6.379, 20.888], [4.845, 8.216, 18.284], [6.437, 6.182, 16.735], [9.485, 1.134, 20.401], [1.513, 4.63, 20.599], [9.525, 9.881, 22.352], [9.523, 2.882, 22.354], [9.764, 6.802, 14.28], [9.526, 6.379, 22.359], [3.018, 7.809, 17.823], [8.3, 2.416, 18.046], [1.059, 7.873, 17.73], [9.002, 4.354, 18.402], [6.763, 4.63, 20.598], [6.918, 8.295, 17.379], [9.93, 4.257, 16.695], [10.493, 6.546, 18.776], [4.235, 1.129, 20.404], [7.086, 6.379, 22.417], [4.276, 9.88, 22.361], [8.349, 10.224, 18.585], [6.761, 0.99, 18.21], [8.23, 1.13, 21.985], [0.524, 9.773, 18.7], [4.276, 6.377, 22.357], [8.235, 8.128, 21.988], [1.518, 8.129, 20.598], [2.981, 4.627, 21.988], [7.082, 2.881, 22.415], [6.766, 8.128, 20.6], [5.645, 2.88, 20.887], [7.084, 9.878, 22.414], [8.65, 8.126, 18.424], [5.612, 2.644, 18.648], [5.646, 9.878, 20.888], [5.259, 10.097, 14.488], [6.836, 4.209, 16.616], [0.396, 2.88, 20.884], [7.049, 0.601, 16.282], [8.233, 4.63, 21.987], [1.51, 1.128, 20.597], [9.986, 1.015, 18.244], [0.398, 6.38, 20.888], [4.646, 2.403, 15.71], [2.766, 2.31, 15.057], [4.24, 8.135, 20.406], [4.272, 2.879, 22.356], [2.319, 0.391, 14.821], [0.019, 9.633, 15.055], [3.633, 10.001, 13.947], [9.128, 3.835, 14.071], [3.374, 8.261, 13.791], [1.332, 3.766, 14.973], [8.378, 2.715, 15.662], [5.367, 6.415, 11.849], [1.226, 4.299, 16.699], [1.966, 6.334, 13.901]]}, "notes_on_the_results": {"known_limit": "Where our DFT code holds a lanthanide's 4f shell in the core, it uses pslibrary's PAW files with an added f projector. That projector was set by agreement with VASP, so a repeat in VASP isn't wholly independent. "}, "run_times": ["melt and quench of 2 cells with the learned potential PET-MAD, 64 runs (154 atoms): 1,965 to 4,939 s each on 4 vCPUs (AMD EPYC, Intel Xeon).", "r²SCAN relaxation in our DFT code, 126 runs (154 atoms): 100 to 594 s each on 16 vCPUs (AMD EPYC, Intel Xeon).", "HSE06 single point in our DFT code, 4 runs (154 atoms): 413 to 609 s each on 16 vCPUs (AMD EPYC)."]}